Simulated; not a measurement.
{"formula": "Ca2NiCoN2", "space_group": "P4_2/mnm", "property": "plasma frequency and Fermi velocity", "method": {"name": "r²SCAN", "program": "The DFT code and BoltzTraP2 26.3.1", "known_error": "In our tests on 28 metals, its plasma frequencies missed the measured ones by 13% in the median and were mostly too high, most of all in the magnets Fe and FeSn, at 1.7 and 2.6 times the measured."}, "notes": ["BoltzTraP2 interpolated the bands from 1869 irreducible k-points. The sums over the Fermi surface are at 300 K, without spin–orbit coupling. The plasma frequency is Drude's, unscreened. All electrons are taken to have one mean free path λ, which isn't calculated. Correlations that make electrons heavier are left out.", "These are the figures of the magnetic order that is given, and can change much with that order.", "The remaining notes are on the crystal's structure and ground state.", "r²SCAN can give a metal moments that are too large, or that the real one lacks, and can choose the wrong order."], "caution": "The crystal's structure or ground state is in some doubt; see the notes after the results.", "structure": {"cell": {"a": 5.002, "c": 7.053}, "sites": [["Ca", "4d", 0, 0.5, 0.25], ["Ni", "2a", 0, 0, 0], ["Co", "2b", 0, 0, 0.5], ["N", "4f", 0.2528, 0.2528, 0]], "relaxed_in": "r²SCAN", "starting_structure": "a calculated one, made by putting other elements into a structure from the Materials Project or the Crystallography Open Database and relaxing it with the learned potential PET-OMat"}, "values": {"plasma_frequency_eV": 2.73, "rms_fermi_velocity_1e5_m_per_s": 4.25, "resistivity_times_mean_free_path_1e-16_ohm_m2": 28.3, "lowest_plasma_frequency_eV": 0.6, "highest_plasma_frequency_eV": 3.31, "resistivity_times_mean_free_path_along_best_axis_1e-16_ohm_m2": 19.2, "resistivity_times_mean_free_path_along_worst_axis_1e-16_ohm_m2": 601, "spin_polarisation_of_current_percent": 100}, "ground_state": {"method": "r²SCAN", "program": "dft", "energy_above_hull_meV_per_atom": 9, "magnetic_order": "ferrimagnetic"}, "notes_on_the_results": {"notes": ["The plasma frequency is 3.31 eV in the ab plane and 0.60 along c, with a root mean square of 2.73.", "The resistivity times λ is 19.2 × 10⁻¹⁶ Ω m² in the ab plane and 601 along c, with a harmonic mean of 28.3.", "The mean plasma frequency is 2.73 eV for the majority spin and 0.05 eV for the minority spin, which add in squares. In these sums the two spins have 0.23 and 0.00 states per eV and atom. With one relaxation time, the current's spin polarisation is 100%, in favour of the majority spin.", "The remaining notes are on the crystal's structure and ground state.", "Without a U, r²SCAN may turn an insulating nitride with moments into a metal: in our tests HSE06 opened a gap of over 0.3 eV in 12 of 40 such metals."]}, "run_times": {"this_property": ["r²SCAN single point with band energies, 12 runs (12 atoms, 512 k-points, spin-polarised): from 16 s (bands at 54 k-points) to 46 s (bands at 320 k-points) on 16 vCPUs (AMD EPYC), summing to 6.7 min.", "BoltzTraP2, band interpolation and Boltzmann transport, 5 runs (12 atoms, 9 bands): from 3 s (54 irreducible k-points) to 24 s (1,869 irreducible k-points) on 4 vCPUs, summing to 40 s.", "Together these used 1.8 vCPU-hours."]}}